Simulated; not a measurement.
{"series": "Core levels of the products of the adsorption of compounds of Zr on α-cristobalite SiO₂(101) with 4.9 single silanols per nm²", "what_changes": "the ligands", "about": "These values are gathered from the members' own records, and the series may have further members that aren't given here. A pair of members is compared in the methods that have both. The methods disagree on it if two put it in opposite orders, each by more than any stated margin, and it's otherwise too close to tell if one is within that margin. Signs are counted likewise. A percentage is null where the mean size is within the margin. Agreement between methods doesn't show that they're right.", "quantities": [{"quantity": "Zr 3d5/2 binding energy from the clean face's vacuum level, in eV", "methods_and_checks": ["Plane-wave PAW DFT in VASP 6.6.1, as the difference of total energies with and without a core hole, corrected on a surface for the hole's periodic images. Each functional takes the same structure, which r²SCAN+rVV10 in our DFT code relaxed, mostly from a learned potential's proposal. Each element's binding energies are tied to one measured line, so the functionals' agreement on their size shows little, and it's their changes between members that test them. The runs have a frozen core, and on our test molecules r²SCAN's 2p shifts of Al, Si, P and S were on average 6 to 7% larger than all-electron PySCF's, by up to 0.6 eV, and some metals' were off by as large a share or more. A small shift whose initial- and final-state parts nearly cancel can be off by a larger one. A member with unlike atoms of an element gives the sort that its note names. Unless the quantity names an element, that atom can be of another element from one member to the next, as the one that binds comes first. Outside metals each face has its own zero, its vacuum level, so a change of binding energy between faces includes that of their potentials, and spectra wouldn't show it as it stands. Members can differ in their site and coverage, and their own records have the known errors."], "members": [{"member": "Zr(NMe2)4", "note": "3d5/2 of Zr in C8H26N4Zr, bonded to 4 N, and to 2 O of the surface; its sort is unchecked against measurements", "r²SCAN": 186.94, "HSE06": 186.98, "PBEsol": 186.57}, {"member": "ZrCp(NMe2)3", "note": "3d5/2 of Zr in C11H24N3Zr, bonded to 3 N and 5 C, and to O of the surface; its sort is unchecked against measurements", "r²SCAN": 186.46, "HSE06": 186.41, "PBEsol": 186.14}, {"member": "Zr(OiPr)4", "note": "3d5/2 of Zr in C12H29O4Zr, bonded to 4 O, and to 2 O of the surface; its sort is unchecked against measurements", "r²SCAN": 186.65, "HSE06": 186.73, "PBEsol": 186.29}, {"member": "Zr(NEtMe)4", "note": "3d5/2 of Zr in C12H34N4Zr, bonded to 4 N, and to O of the surface; its sort is unchecked against measurements", "r²SCAN": 186.9, "HSE06": 186.92, "PBEsol": 186.55}, {"member": "Zr(NEt2)4", "note": "3d5/2 of Zr in C16H42N4Zr, bonded to 4 N, and to O of the surface; its sort is unchecked against measurements", "r²SCAN": 186.95, "HSE06": 187.0, "PBEsol": 186.56}], "agreement": {"margin": 0.1, "all methods": {"on_each_member's_sign": {"agree": 5, "disagree": 0}, "on_each_pair's_order": {"agree": 7, "disagree": 0, "too_close_to_tell": 3}}, "HSE06 against r²SCAN": {"on_each_member's_sign": {"agree": 5, "disagree": 0}, "on_each_pair's_order": {"agree": 7, "disagree": 0, "too_close_to_tell": 3}, "mean_difference": 0.028, "mean_absolute_difference_as_percent_of_the_mean_size": 0.0, "mean_absolute_difference_in_changes_between_members_as_percent_of_their_mean_size": 22.8}, "PBEsol against r²SCAN": {"on_each_member's_sign": {"agree": 5, "disagree": 0}, "on_each_pair's_order": {"agree": 7, "disagree": 0, "too_close_to_tell": 3}, "mean_difference": -0.358, "mean_absolute_difference_as_percent_of_the_mean_size": 0.2, "mean_absolute_difference_in_changes_between_members_as_percent_of_their_mean_size": 12.6}}}, {"quantity": "shift of the named atom's line from the free molecule's, in eV", "methods_and_checks": ["Plane-wave PAW DFT in VASP 6.6.1, as the difference of total energies with and without a core hole, corrected on a surface for the hole's periodic images. Each functional takes the same structure, which r²SCAN+rVV10 in our DFT code relaxed, mostly from a learned potential's proposal. Each element's binding energies are tied to one measured line, so the functionals' agreement on their size shows little, and it's their changes between members that test them. The runs have a frozen core, and on our test molecules r²SCAN's 2p shifts of Al, Si, P and S were on average 6 to 7% larger than all-electron PySCF's, by up to 0.6 eV, and some metals' were off by as large a share or more. A small shift whose initial- and final-state parts nearly cancel can be off by a larger one. A member with unlike atoms of an element gives the sort that its note names. Unless the quantity names an element, that atom can be of another element from one member to the next, as the one that binds comes first. Outside metals each face has its own zero, its vacuum level, so a change of binding energy between faces includes that of their potentials, and spectra wouldn't show it as it stands. Members can differ in their site and coverage, and their own records have the known errors."], "members": [{"member": "Zr(NMe2)4", "note": "3d5/2 of Zr in C8H26N4Zr, bonded to 4 N, and to 2 O of the surface; counted from free Zr(NMe2)4's Zr bonded to 4 N; its sort is unchecked against measurements", "r²SCAN": 1.72, "HSE06": 1.76, "PBEsol": 1.64}, {"member": "ZrCp(NMe2)3", "note": "3d5/2 of Zr in C11H24N3Zr, bonded to 3 N and 5 C, and to O of the surface; counted from free ZrCp(NMe2)3's Zr bonded to 3 N and 5 C; its sort is unchecked against measurements", "r²SCAN": 1.0, "HSE06": 1.01, "PBEsol": 0.95}, {"member": "Zr(OiPr)4", "note": "3d5/2 of Zr in C12H29O4Zr, bonded to 4 O, and to 2 O of the surface; counted from free Zr(OiPr)4's Zr bonded to 4 O; its sort is unchecked against measurements", "r²SCAN": 0.07, "HSE06": 0.08, "PBEsol": 0.03}, {"member": "Zr(NEtMe)4", "note": "3d5/2 of Zr in C12H34N4Zr, bonded to 4 N, and to O of the surface; counted from free Zr(NEtMe)4's Zr bonded to 4 N; its sort is unchecked against measurements", "r²SCAN": 1.75, "HSE06": 1.77, "PBEsol": 1.68}, {"member": "Zr(NEt2)4", "note": "3d5/2 of Zr in C16H42N4Zr, bonded to 4 N, and to O of the surface; counted from free Zr(NEt2)4's Zr bonded to 4 N; its sort is unchecked against measurements", "r²SCAN": 1.85, "HSE06": 1.91, "PBEsol": 1.75}], "agreement": {"margin": 0.1, "all methods": {"on_each_member's_sign": {"agree": 4, "disagree": 0, "too_close_to_tell": 1}, "on_each_pair's_order": {"agree": 8, "disagree": 0, "too_close_to_tell": 2}}, "HSE06 against r²SCAN": {"on_each_member's_sign": {"agree": 4, "disagree": 0, "too_close_to_tell": 1}, "on_each_pair's_order": {"agree": 8, "disagree": 0, "too_close_to_tell": 2}, "mean_difference": 0.028, "mean_absolute_difference_as_percent_of_the_mean_size": 2.2, "mean_absolute_difference_in_changes_between_members_as_percent_of_their_mean_size": 3.0}, "PBEsol against r²SCAN": {"on_each_member's_sign": {"agree": 4, "disagree": 0, "too_close_to_tell": 1}, "on_each_pair's_order": {"agree": 8, "disagree": 0, "too_close_to_tell": 2}, "mean_difference": -0.068, "mean_absolute_difference_as_percent_of_the_mean_size": 5.3, "mean_absolute_difference_in_changes_between_members_as_percent_of_their_mean_size": 3.5}}}, {"quantity": "N 1s binding energy from the clean face's vacuum level, in eV", "methods_and_checks": ["Plane-wave PAW DFT in VASP 6.6.1, as the difference of total energies with and without a core hole, corrected on a surface for the hole's periodic images. Each functional takes the same structure, which r²SCAN+rVV10 in our DFT code relaxed, mostly from a learned potential's proposal. Each element's binding energies are tied to one measured line, so the functionals' agreement on their size shows little, and it's their changes between members that test them. The runs have a frozen core, and on our test molecules r²SCAN's 2p shifts of Al, Si, P and S were on average 6 to 7% larger than all-electron PySCF's, by up to 0.6 eV, and some metals' were off by as large a share or more. A small shift whose initial- and final-state parts nearly cancel can be off by a larger one. A member with unlike atoms of an element gives the sort that its note names. Unless the quantity names an element, that atom can be of another element from one member to the next, as the one that binds comes first. Outside metals each face has its own zero, its vacuum level, so a change of binding energy between faces includes that of their potentials, and spectra wouldn't show it as it stands. Members can differ in their site and coverage, and their own records have the known errors."], "members": [{"member": "Zr(NMe2)4", "note": "1s of N in C8H26N4Zr, bonded to H, 2 C and Zr; the mean of 1 at 404.63 and 1 at 405.70 in r²SCAN; its sort is unchecked against measurements", "r²SCAN": 405.16, "HSE06": 405.26, "PBEsol": 405.2}, {"member": "ZrCp(NMe2)3", "note": "1s of N in C11H24N3Zr, bonded to H, 2 C and Zr; its sort is unchecked against measurements", "r²SCAN": 405.36, "HSE06": 405.43, "PBEsol": 405.39}, {"member": "Zr(NEtMe)4", "note": "1s of N in C12H34N4Zr, bonded to H, 2 C and Zr; the mean of 1 at 404.90 and 1 at 405.67 in r²SCAN; its sort is unchecked against measurements", "r²SCAN": 405.28, "HSE06": 405.41, "PBEsol": 405.31}, {"member": "Zr(NEt2)4", "note": "1s of N in C16H42N4Zr, bonded to H, 2 C and Zr; the mean of 1 at 405.08 and 1 at 405.63 in r²SCAN; its sort is unchecked against measurements", "r²SCAN": 405.35, "HSE06": 405.48, "PBEsol": 405.39}], "agreement": {"margin": 0.1, "all methods": {"on_each_member's_sign": {"agree": 4, "disagree": 0}, "on_each_pair's_order": {"agree": 3, "disagree": 0, "too_close_to_tell": 3}}, "HSE06 against r²SCAN": {"on_each_member's_sign": {"agree": 4, "disagree": 0}, "on_each_pair's_order": {"agree": 3, "disagree": 0, "too_close_to_tell": 3}, "mean_difference": 0.108, "mean_absolute_difference_as_percent_of_the_mean_size": 0.0, "mean_absolute_difference_in_changes_between_members_as_percent_of_their_mean_size": 31.3}, "PBEsol against r²SCAN": {"on_each_member's_sign": {"agree": 4, "disagree": 0}, "on_each_pair's_order": {"agree": 3, "disagree": 0, "too_close_to_tell": 3}, "mean_difference": 0.035, "mean_absolute_difference_as_percent_of_the_mean_size": 0.0, "mean_absolute_difference_in_changes_between_members_as_percent_of_their_mean_size": 6.0}}}, {"quantity": "C 1s binding energy from the clean face's vacuum level, in eV", "methods_and_checks": ["Plane-wave PAW DFT in VASP 6.6.1, as the difference of total energies with and without a core hole, corrected on a surface for the hole's periodic images. Each functional takes the same structure, which r²SCAN+rVV10 in our DFT code relaxed, mostly from a learned potential's proposal. Each element's binding energies are tied to one measured line, so the functionals' agreement on their size shows little, and it's their changes between members that test them. The runs have a frozen core, and on our test molecules r²SCAN's 2p shifts of Al, Si, P and S were on average 6 to 7% larger than all-electron PySCF's, by up to 0.6 eV, and some metals' were off by as large a share or more. A small shift whose initial- and final-state parts nearly cancel can be off by a larger one. A member with unlike atoms of an element gives the sort that its note names. Unless the quantity names an element, that atom can be of another element from one member to the next, as the one that binds comes first. Outside metals each face has its own zero, its vacuum level, so a change of binding energy between faces includes that of their potentials, and spectra wouldn't show it as it stands. Members can differ in their site and coverage, and their own records have the known errors."], "members": [{"member": "Zr(NMe2)4", "note": "1s of C in C8H26N4Zr, bonded to 3 H and N; its sort is unchecked against measurements", "r²SCAN": 291.35, "HSE06": 291.39, "PBEsol": 291.31}, {"member": "ZrCp(NMe2)3", "note": "1s of C in C11H24N3Zr, bonded to 3 H and N; its sort is unchecked against measurements", "r²SCAN": 291.1, "HSE06": 291.13, "PBEsol": 291.01}, {"member": "Zr(OiPr)4", "note": "1s of C in C12H29O4Zr, bonded to H, O and 2 C; the mean of 3 at 291.37 and 1 at 292.00 in r²SCAN; its sort is unchecked against measurements", "r²SCAN": 291.53, "HSE06": 291.59, "PBEsol": 291.54}, {"member": "Zr(NEtMe)4", "note": "1s of C in C12H34N4Zr, bonded to 3 H and N; the mean of 3 at 291.07 and 1 at 291.98 in r²SCAN; its sort is unchecked against measurements", "r²SCAN": 291.3, "HSE06": 291.33, "PBEsol": 291.23}, {"member": "Zr(NEt2)4", "note": "1s of C in C16H42N4Zr, bonded to 2 H, N and C; its sort is unchecked against measurements", "r²SCAN": 291.72, "HSE06": 291.8, "PBEsol": 291.65}], "agreement": {"margin": 0.1, "all methods": {"on_each_member's_sign": {"agree": 5, "disagree": 0}, "on_each_pair's_order": {"agree": 9, "disagree": 0, "too_close_to_tell": 1}}, "HSE06 against r²SCAN": {"on_each_member's_sign": {"agree": 5, "disagree": 0}, "on_each_pair's_order": {"agree": 9, "disagree": 0, "too_close_to_tell": 1}, "mean_difference": 0.048, "mean_absolute_difference_as_percent_of_the_mean_size": 0.0, "mean_absolute_difference_in_changes_between_members_as_percent_of_their_mean_size": 8.8}, "PBEsol against r²SCAN": {"on_each_member's_sign": {"agree": 5, "disagree": 0}, "on_each_pair's_order": {"agree": 9, "disagree": 0, "too_close_to_tell": 1}, "mean_difference": -0.052, "mean_absolute_difference_as_percent_of_the_mean_size": 0.0, "mean_absolute_difference_in_changes_between_members_as_percent_of_their_mean_size": 15.6}}}, {"quantity": "shift from the substrate's own line, of a surface atom that the species has changed, in eV", "methods_and_checks": ["Plane-wave PAW DFT in VASP 6.6.1, as the difference of total energies with and without a core hole, corrected on a surface for the hole's periodic images. Each functional takes the same structure, which r²SCAN+rVV10 in our DFT code relaxed, mostly from a learned potential's proposal. Each element's binding energies are tied to one measured line, so the functionals' agreement on their size shows little, and it's their changes between members that test them. The runs have a frozen core, and on our test molecules r²SCAN's 2p shifts of Al, Si, P and S were on average 6 to 7% larger than all-electron PySCF's, by up to 0.6 eV, and some metals' were off by as large a share or more. A small shift whose initial- and final-state parts nearly cancel can be off by a larger one. A member with unlike atoms of an element gives the sort that its note names. Unless the quantity names an element, that atom can be of another element from one member to the next, as the one that binds comes first. Outside metals each face has its own zero, its vacuum level, so a change of binding energy between faces includes that of their potentials, and spectra wouldn't show it as it stands. Members can differ in their site and coverage, and their own records have the known errors."], "members": [{"member": "Zr(NMe2)4", "note": "1s of surface O bonded to Si, and to Zr of the species; its sort is unchecked against measurements", "r²SCAN": -1.66, "HSE06": -1.66, "PBEsol": -1.57}, {"member": "ZrCp(NMe2)3", "note": "1s of surface O bonded to Si, and to Zr of the species; its sort is unchecked against measurements", "r²SCAN": -1.84, "HSE06": -1.86, "PBEsol": -1.76}, {"member": "Zr(OiPr)4", "note": "1s of surface O bonded to Si, and to Zr of the species; its sort is unchecked against measurements", "r²SCAN": -2.28, "HSE06": -2.28, "PBEsol": -2.2}, {"member": "Zr(NEtMe)4", "note": "1s of surface O bonded to Si, and to Zr of the species; its sort is unchecked against measurements", "r²SCAN": -1.35, "HSE06": -1.33, "PBEsol": -1.29}, {"member": "Zr(NEt2)4", "note": "1s of surface O bonded to Si, and to Zr of the species; its sort is unchecked against measurements", "r²SCAN": -1.74, "HSE06": -1.72, "PBEsol": -1.66}], "agreement": {"margin": 0.1, "all methods": {"on_each_member's_sign": {"agree": 5, "disagree": 0}, "on_each_pair's_order": {"agree": 8, "disagree": 0, "too_close_to_tell": 2}}, "HSE06 against r²SCAN": {"on_each_member's_sign": {"agree": 5, "disagree": 0}, "on_each_pair's_order": {"agree": 8, "disagree": 0, "too_close_to_tell": 2}, "mean_difference": 0.004, "mean_absolute_difference_as_percent_of_the_mean_size": 0.7, "mean_absolute_difference_in_changes_between_members_as_percent_of_their_mean_size": 4.9}, "PBEsol against r²SCAN": {"on_each_member's_sign": {"agree": 5, "disagree": 0}, "on_each_pair's_order": {"agree": 8, "disagree": 0, "too_close_to_tell": 2}, "mean_difference": 0.078, "mean_absolute_difference_as_percent_of_the_mean_size": 4.4, "mean_absolute_difference_in_changes_between_members_as_percent_of_their_mean_size": 2.9}}}]}